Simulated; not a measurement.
{"formula": "TiNbMnFe", "space_group": "P4mm", "property": "orbital make-up of the electronic states", "method": {"name": "r²SCAN, with Löwdin's projections of the states", "program": "our DFT code", "known_error": "In our tests on 61 crystals, our DFT code and VASP agreed within 0.05 eV on a centre and 1 point on a share nine times in ten, but another choice of orbitals often changes a share by 10 to 60% of itself, and typically moves a centre by 0.1 eV, or by 0.3 for an early metal's d and 0.7 for a metal's p."}, "notes": ["Our DFT code projects the states on free atoms' orbitals, made orthogonal by Löwdin's method, and our own script averages over energy, so counts and shares are approximate.", "A shell's centre is the mean energy of the middle 80% of its filled states, over all its element's atoms, and its marks are the means around their 10% and 90% points. Its count includes its share of the bonds, so a formally empty shell has one too.", "Energies are from the Fermi level, and states are counted down to −12 eV, or −17 for Ti 3d and Nb 4d. A shell may have gaps between its marks, so its centre is a mean and needn't be a level. Weight in a distant band can pull a mark far out, and the centre too.", "Densities of states are of both spins, and are converged to about 5%, except beside narrow peaks and in dips. Those at the Fermi level are averaged over about 0.1 eV, so beside a steep edge they take in its tail.", "The rest of the states lies in shells that aren't named, such as most elements' outer s, or in no orbital, as between the atoms. Most metals' empty p shells aren't projected on, so their neighbours' counts and shares take in part of that weight.", "The remaining notes are on the crystal's structure and ground state.", "r²SCAN puts the magnetic metals Cr, Fe and Co too low in energy beside many of their compounds, so one that has been made can seem unstable, most of all where that element is among its competing phases.", "r²SCAN can give a metal moments that are too large, or that the real one lacks, and can choose the wrong order."], "structure": {"cell": {"a": 3.021, "c": 5.98}, "sites": [["Ti", "1a", 0, 0, 0], ["Nb", "1a", 0, 0, 0.496], ["Mn", "1b", 0.5, 0.5, 0.2473], ["Fe", "1b", 0.5, 0.5, 0.751]], "relaxed_in": "r²SCAN", "starting_structure": "a calculated one from the Alexandria database"}, "values": {"filled_shells": {"Ti 3d": {"electrons_per_atom": 2.9, "centre_eV": -1.91, "lower_mark_eV": -3.6, "upper_mark_eV": -0.7}, "Nb 4d": {"electrons_per_atom": 4.3, "centre_eV": -2.69, "lower_mark_eV": -4.2, "upper_mark_eV": -1.0}, "Mn 3d": {"electrons_per_atom": 6.0, "centre_eV": -1.57, "lower_mark_eV": -3.2, "upper_mark_eV": -0.5}, "Fe 3d": {"electrons_per_atom": 6.9, "centre_eV": -1.88, "lower_mark_eV": -3.4, "upper_mark_eV": -0.6}}, "states_at_the_fermi_level_per_eV_per_atom": 0.31, "mean_states_per_eV_per_atom_in_ranges_from_the_fermi_level": {"−1.5 to 0 eV": 1.41, "−0.3 to 0 eV": 0.6, "0 to 0.3 eV": 0.27, "0 to 1.5 eV": 0.75}, "shares_at_the_fermi_level_percent": {"Fe 3d": 27, "Mn 3d": 18, "Nb 4d": 17, "Ti 3d": 16, "the rest": 22}, "states_at_the_fermi_level_per_eV_per_atom_of_its_element": {"Ti 3d": 0.2, "Nb 4d": 0.21, "Mn 3d": 0.23, "Fe 3d": 0.34}}, "ground_state": {"method": "r²SCAN", "program": "our DFT code", "energy_above_hull_meV_per_atom": 61, "magnetic_order": "antiferromagnetic"}, "notes_on_the_results": {"notes": ["Within 1.5 eV of the Fermi level the density of states, per eV and atom and averaged over about 0.1 eV, is highest (2.12) at the lower end of that range. Within 1.5 eV of the Fermi level it is lowest (0.24) at +0.15 eV."]}, "run_times": {"this_property": ["Our DFT code, r²SCAN single point with density of states, 2 runs (8 atoms, 432 k-points, 2,904-point k-mesh for the density of states, spin-polarised): 55 to 73 s each on 16 vCPUs."]}}